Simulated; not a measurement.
{"molecule": "SiCl3(dmae)", "what": "The cross section and rate for the ionisation of trichloro(2-dimethylaminoethoxy)silane by electrons, with its polarisability, in the gas", "formula": "C4H10Cl3NOSi", "ligands": {"dmae": "2-dimethylaminoethoxo"}, "about": "Each species is calculated as one molecule in vacuum, in its lowest form found. Molecules are chosen to fill series, and some have never been made.", "series": ["The ions of MCl3(dmae), in the gas", "The ions of Si(dmae)X3, in the gas", "The ions of SiCl3X, in the gas"], "method": {"structure": "The lowest form found of the neutral, a singlet, from starts that the learned potential OrbMol-v2 proposed. It was relaxed in ωB97X-D3(BJ), in PySCF.", "cross_section": "The binary-encounter-Bethe (BEB) model of Kim and Rudd (Phys. Rev. A 50, 3954), a formula with no fitted constant, on the binding and kinetic energies of Hartree–Fock orbitals from PySCF 2.15.1. Those are in def2-TZVP. The level with the largest share (99%) of the orbital that ωB97X-D3(BJ)'s ion lacks is moved to ωB97M-V's vertical ionisation energy, as is any that lies above that, and the others keep Hartree–Fock's energies, which are often too deep. The rates depend strongly on those levels, so they're rougher than the peak. It's the total over all the ions that a collision gives, but leaves out excitation followed by autoionisation. Orbitals of like energies are listed together. Atoms beyond Ne have that basis uncontracted, and SBKJC core potentials, after Huo and Kim (Chem. Phys. Lett. 319, 576). Ionisation from those cores is left out.", "on_G₀W₀'s_levels": "The same sum, on ωB97X-D3(BJ)'s orbitals in that basis, with their binding energies from PySCF's G₀W₀ (density-fitted, by analytic continuation), and with no level moved. Each estimates a band of the photoelectron spectrum, without spin–orbit coupling, though beyond about 20 eV a real band often breaks up into satellites. Levels that DFT puts deeper than 40 eV only keep DFT's energies, and are marked so. A level's make-up is Löwdin's, in the free atoms' orbitals.", "dipole_and_polarisability": "ωB97M-V without its VV10 term, in PySCF, with all electrons in x2c-TZVPPall and diffuse functions. The polarisability is the electronic part alone, from the dipole in small static fields."}, "checks_against_measurements": ["On 13 measured peak cross sections of main-group molecules (etchants, CO2 and halides of Si, Ga, Ge and Sn), BEB on Hartree–Fock's levels is off by a mean of 1.54 Å² (20.6%), and it misses the limits that were set beforehand (20% in values, 50% in their differences, and 85% of those with the right sign). Its mean signed error is -9.8%, and its largest is 3.71 Å². Its differences between related molecules are 38% off, and 10 of the 11 that are clearly not zero have the right sign. On those 13, BEB on G₀W₀'s levels is off by 22.7%, and misses the limits too. On 7 more (alcohols, oxides of nitrogen and C2H2), which are too few to judge, the two are off by 12.5% and 20.6%, or 16.1% and 19.5% with a rough value for SiMe4.", "The rates, and the cross sections away from the peak, aren't checked.", "On 240 measured photoelectron bands up to 20 eV, of 50 small closed-shell molecules with no metal (matched in order), G₀W₀ is off by a mean of 0.24 eV (1.6%) and at most 1.0 eV, which passes the limit of 3% that was set beforehand. On 58 measured first bands of closed shells, many with heavy atoms, G₀W₀ is off by a mean of 0.15 eV (1.3%) and at most 0.5 eV, which passes the limit of 3% that was set beforehand. Radicals' aren't checked.", "On 16 measured polarisabilities (of hydrides, halides, three metallocenes and OsO4), ωB97M-V is off by a mean of 0.31 Å³ (3.6%), which passes the limit of 6% that was set beforehand, as do its trends. It had no case like this one, so this counts as unchecked."], "vertical_ionisation_energy_eV": {"ωB97M-V": 8.71, "PBE0-D3(BJ)": 8.51, "r²SCAN-D4": 8.37, "B2GP-PLYP-D3(BJ)": 8.7}, "Hartree–Fock_orbitals_[binding_eV,kinetic_eV,electrons]": [[10.2, 43.7, 2, "moved to the ionisation energy"], [12.1, 25.9, 2], [12.3, 31.2, 2], [12.5, 28.5, 2], [12.9, 36.2, 2], [13.2, 36.8, 2], [13.3, 26.9, 4], [13.6, 27.4, 2], [14.1, 36.8, 2], [14.4, 31.4, 2], [14.4, 35.4, 2], [15.1, 28.0, 2], [15.3, 24.9, 4], [16.3, 35.2, 2], [16.9, 35.8, 2], [17.2, 33.3, 2], [17.5, 29.7, 2], [18.5, 30.8, 4], [19.8, 34.3, 2], [22.0, 38.9, 2], [24.4, 40.0, 2], [26.1, 36.6, 2], [27.9, 40.9, 2], [29.7, 14.9, 4], [30.9, 13.5, 2], [33.9, 46.7, 2], [37.7, 67.8, 2], [306.7, 436.0, 8], [423.5, 601.9, 2], [559.9, 794.3, 2]], "BEB_cross_section_Å²": {"10 eV": 0.194, "12 eV": 0.499, "15 eV": 2.28, "20 eV": 7.54, "30 eV": 15.7, "50 eV": 23.0, "70 eV": 24.7, "100 eV": 24.2, "200 eV": 19.4, "500 eV": 11.4, "1000 eV": 6.89}, "its_peak": {"eV": 77, "Å²": 24.8}, "BEB_rate_coefficient_for_Maxwellian_electrons_m³_per_s": {"kT = 2 eV": {"value": 4.2e-16, "with_the_methods'_highest_and_lowest_ionisation_energies": [4.2e-16, 4.8e-16]}, "kT = 3 eV": {"value": 3.7e-15, "with_the_methods'_highest_and_lowest_ionisation_energies": [3.7e-15, 3.9e-15]}, "kT = 5 eV": {"value": 2.7e-14, "with_the_methods'_highest_and_lowest_ionisation_energies": [2.7e-14, 2.8e-14]}, "kT = 10 eV": {"value": 1.5e-13, "with_the_methods'_highest_and_lowest_ionisation_energies": [1.5e-13, 1.6e-13]}}, "on_G₀W₀'s_levels": {"G₀W₀_levels_[binding_eV,kinetic_eV,electrons,make-up]": [[9.0, 44.9, 2, "64% N 2p, 20% H 1s"], [11.3, 39.2, 2, "59% Cl 3p, 26% O 2p"], [11.4, 29.4, 2, "88% Cl 3p"], [11.7, 33.6, 2, "72% Cl 3p"], [12.0, 34.5, 2, "63% Cl 3p"], [12.1, 38.8, 2, "39% Cl 3p, 29% O 2p"], [12.5, 24.5, 4, "90% Cl 3p"], [12.7, 27.7, 2, "65% Cl 3p"], [13.1, 36.1, 2, "42% C 2p, 22% H 1s"], [13.4, 36.2, 2, "38% C 2p, 21% H 1s"], [13.5, 31.9, 2, "51% C 2p, 35% H 1s"], [14.3, 28.7, 2, "53% C 2p, 32% H 1s"], [14.4, 25.2, 4, "55% Cl 3p"], [15.0, 33.1, 2, "33% C 2p"], [15.5, 35.0, 2, "35% C 2p, 21% O 2p"], [15.9, 33.8, 2, "42% C 2p"], [16.2, 31.0, 2, "31% C 2p, 25% Cl 3p"], [16.8, 28.2, 2, "41% C 2p"], [17.1, 31.0, 2, "48% C 2p"], [18.1, 32.6, 2, "26% C 2p, 21% O 2p"], [19.8, 39.9, 2, "29% H 1s, 27% C 2p"], [21.8, 41.2, 2, "32% C 2s, 24% H 1s"], [23.2, 37.6, 2, "46% C 2s, 30% H 1s"], [24.4, 42.2, 2, "46% C 2s"], [25.1, 15.1, 4, "84% Cl 3s"], [26.1, 13.8, 2, "73% Cl 3s"], [28.9, 47.7, 2, "41% N 2s, 27% C 2s"], [32.0, 67.3, 2, "63% O 2s"], [280.6, 435.5, 8, "99% C 1s", "DFT's"], [392.4, 601.4, 2, "100% N 1s", "DFT's"], [523.5, 793.8, 2, "100% O 1s", "DFT's"]], "BEB_cross_section_Å²": {"10 eV": 0.134, "12 eV": 0.563, "15 eV": 3.29, "20 eV": 9.58, "30 eV": 18.8, "50 eV": 26.4, "70 eV": 28.0, "100 eV": 27.2, "200 eV": 21.5, "500 eV": 12.5, "1000 eV": 7.56}, "its_peak": {"eV": 74, "Å²": 28.1}, "BEB_rate_coefficient_for_Maxwellian_electrons_m³_per_s": {"kT = 2 eV": 5.2e-16, "kT = 3 eV": 4.7e-15, "kT = 5 eV": 3.3e-14, "kT = 10 eV": 1.9e-13}, "agreement": "Its first level, at 9.01 eV, is 3% above ωB97M-V's vertical ionisation energy. Its peak is 13% above that on Hartree–Fock's levels, and its rate at kT = 3 eV is 28% above theirs."}, "in_ωB97M-V": {"dipole_moment_D": 3.73, "mean_polarisability_Å³": 18.6}, "atoms_in_ωB97X-D3(BJ)_Å": "Si 0.000 0.000 0.000; Cl -1.239 0.992 -1.272; Cl -0.556 0.505 1.888; Cl 1.861 0.703 -0.399; O -0.221 -1.559 -0.329; C -0.112 -2.700 0.512; C 1.334 -2.951 0.905; N 1.850 -1.847 1.701; C 3.291 -1.693 1.576; C 1.459 -1.939 3.100; H -0.750 -2.562 1.400; H -0.505 -3.554 -0.060; H 1.927 -3.025 -0.019; H 1.414 -3.928 1.429; H 3.849 -2.559 1.992; H 3.566 -1.574 0.518; H 3.611 -0.787 2.112; H 1.931 -2.805 3.610; H 0.368 -2.035 3.192; H 1.752 -1.019 3.626", "run_times": ["ωB97X-D3(BJ) relaxations of a neutral species, with its vibrations, and its single points in four functionals and with spin–orbit coupling, and its ions at that structure, its Hartree–Fock orbitals and its dipole in small fields, in PySCF (20 atoms): 1,534 s on 8 vCPUs (AMD EPYC).", "ωB97X-D3(BJ) single points of a neutral and its cation, with the neutral's Hartree–Fock orbitals and G0W0 levels, in PySCF (20 atoms): 305 s on 8 vCPUs (Intel Xeon)."]}